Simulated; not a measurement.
{"material": "amorphous Si₅₁Al₃₉Ti₁₀ oxide", "family": "silicate, aluminate and oxynitride glasses", "design": {"Al": 39, "Mg": 0, "Sr": 0, "La": 0, "Y": 0, "Sc": 0, "Ta": 0, "Ti": 10, "nitrogen": 0}, "nominal_atomic_percent": {"Si": 18.18, "Al": 13.9, "Ti": 3.56, "O": 64.35}, "method": "A learned potential (a NEP fitted to r²SCAN) cooled 16 melts of about 401 atoms from 3670 K at 7 K/ps in LAMMPS. Anions were kept from pairing in the melts, and any percentage of N in the name is of the anions. The densities and neighbours are the potential's, at 300 K, over the 16 that stayed amorphous. The mean coordination counts the anions around a cation, which lie within 2.4 Å of Al, 2.1 Å of Si and 2.55 Å of Ti. The neighbours are counted in the same way. The rest are means over small cells, which the potential quenched faster. r²SCAN in the DFT code relaxed the atoms without spin, in a cell whose volume the potential had set, and HSE06 was run on the result. A gap lies between a cell's highest filled and lowest empty levels at Γ, so tail and defect states count. The formation energy is from the elements' crystals and O₂ and N₂ molecules, with no correction. The quench is many orders of magnitude faster than any real melt's, and the glass has no hydrogen or pores, so a deposited film may be denser or lighter. This composition may crystallise or unmix when it is really melted.", "check_against_measurements": {"summary": "This method's density was compared with 56 measurements on bulk silicate, aluminate and oxynitride glasses, of which 23 were new after the potential's last refit. It was 4% low on average and 11% low at worst, in the only glass with Ta, and a change between two glasses was off by 3.7% (root mean square). Only one glass had Ti, and every one with nitrogen also had Mg, Sr, Sc, Y or La. The number density is the same quantity over the known mean mass, so it has the same errors. No deposited film was compared, and nor was any gap, formation energy or coordination number.", "properties": {"density": {"bar": "met", "least_change_taken_as_resolved": "8%"}, "number density": {"bar": "met", "least_change_taken_as_resolved": "8%"}}}, "density_g_per_cm3": {"mean": 2.48, "standard_error": 0.01}, "atoms_per_nm3": {"mean": 71.622, "standard_error": 0.299}, "mean_coordination": {"mean": 4.175, "standard_error": 0.009}, "formation_energy_ev_per_atom": {"mean": -2.987, "standard_error": 0.007}, "r2scan_gap_ev": {"mean": 2.871, "standard_error": 0.173}, "hse06_gap_ev": {"mean": 4.26, "standard_error": 0.15}, "each_glass_density_g_per_cm3": [2.453, 2.462, 2.418, 2.439, 2.554, 2.477, 2.469, 2.507, 2.528, 2.479, 2.525, 2.411, 2.447, 2.492, 2.519, 2.508], "neighbours": {"Al": {"O": {"number": 4.263, "distance_angstrom": 1.807}}, "Si": {"O": {"number": 4.002, "distance_angstrom": 1.628}}, "Ti": {"O": {"number": 4.719, "distance_angstrom": 1.923}}}, "small_cells": {"asked": 6, "relaxed": 6, "with_hse06": 6, "whose_relaxation_ended_early": 0, "with_crystalline_order": 0}, "run_times": ["a learned potential's quench at 7 K/ps in LAMMPS, 4 melts to a run, 4 runs (401 to 404 atoms): 4,588 to 4,713 s each on 4 vCPUs (AMD EPYC).", "a learned potential's quench of 6 small cells in LAMMPS (84 atoms): 274 s on 4 vCPUs (AMD EPYC).", "r²SCAN relaxation, 6 runs (79 to 84 atoms): 38 to 105 s each on 16 vCPUs (AMD EPYC).", "r²SCAN single point, 6 runs (79 to 84 atoms): 6 to 11 s each on 16 vCPUs (AMD EPYC).", "HSE06 single point, 6 runs (79 to 84 atoms): 13 to 35 s each on 16 vCPUs (AMD EPYC)."]}